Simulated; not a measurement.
{"formula": "NaLi2SbBr6", "space_group": "R3", "property": "Bader charges", "method": {"name": "r²SCAN+rVV10, with Bader's analysis of the density", "program": "our DFT code", "known_error": "In our tests on over 100 crystals, our DFT code's and VASP's mean charges of an element differed by 0.01 e in the median, and by about 0.3 e at most, in perchlorates, where our DFT code's match a calculation with all the electrons."}, "notes": ["A Bader charge is not an oxidation state: in a salt it's usually smaller, and in an alloy it also counts how the atoms share the space.", "Our own script averages the atoms' charges, and gives any maximum of the density on a bond between two like atoms of a non-metal or metalloid to those atoms.", "The values leave out spin–orbit coupling.", "The remaining notes are on the crystal's structure and ground state.", "The gap of a halide in r²SCAN+rVV10 is typically 25 to 35% too narrow, by our tests.", "With spin–orbit coupling a gap in r²SCAN+rVV10 is usually too narrow, so it needn't be nearer the real one than the gap without."], "values": {"mean_charges_e": {"Na": 0.87, "Li": 0.91, "Sb": 1.45, "Br": -0.69}, "mean_basin_volumes_Å3": {"Na": 9.6, "Li": 3.9, "Sb": 20.8, "Br": 38.4}}, "structure": {"cell": {"a": 6.999, "c": 19.071}, "sites": [["Na", "3a", 0, 0, 0], ["Li", "3a", 0, 0, 0.1895], ["Li", "3a", 0, 0, 0.7058], ["Sb", "3a", 0, 0, 0.5121], ["Br", "9b", 0.0271, 0.3424, 0.7711], ["Br", "9b", 0.0449, 0.7033, 0.2695]], "relaxed_in": "r²SCAN+rVV10", "starting_structure": "a calculated one from the Alexandria database"}, "ground_state": {"method": "r²SCAN+rVV10", "program": "our DFT code", "energy_above_hull_meV_per_atom": 21, "magnetic_order": "none"}, "run_times": {"this_property": ["Our DFT code, r²SCAN+rVV10 single point with Bader charges (10 atoms, 162 k-points): 68 s on 4 vCPUs (Intel Xeon)."]}}